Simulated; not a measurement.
{"formula": "C8H8CuN6O4", "space_group": "P2_1/c", "property": "core-level binding energy in X-ray photoemission", "of": {"line": "C 1s"}, "method": {"name": "HSE06 without the valence electrons' spin–orbit coupling, with a core electron taken out of one atom in a supercell of 108 atoms, and the valence electrons relaxed (ΔSCF)", "program": "dft", "known_error": "In our tests without moments, this calculation in HSE06 missed 25 measured lines of B to Ti by 0.45 eV on average, mostly on the low side."}, "notes": ["The spins were started in the crystal's ferromagnetic order.", "Counted from the valence band's top, an energy tells as much of that top as of the atom's charge, and a spectrum that is counted from the Fermi level would lie higher.", "The sites of C are numbered as the structure lists them, and a value without a site is the mean over its atoms.", "The energies are the calculation's own, with no measured line to set their scale. In the supercell, the DFT code's search for a lower state of the electrons was off. Satellites, vibrations and surfaces are left out.", "The remaining notes are on the crystal's structure and ground state.", "Without a U, the gap in r²SCAN+rVV10 of a compound with moments on an open d shell can be several times too narrow.", "r²SCAN+rVV10 can choose the wrong magnetic order, or give one to a crystal that really has none."], "caution": "The crystal's structure or ground state is in some doubt; see the notes after the results.", "structure": {"cell": {"a": 11.605, "b": 6.434, "c": 7.395, "beta": 106.19}, "sites": [["Cu", "2a", 0, 0, 0], ["C", "4e", 0.17, 0.0381, 0.8003], ["C", "4e", 0.2283, 0.0453, 0.6579], ["C", "4e", 0.2332, 0.5144, 0.494], ["C", "4e", 0.4211, 0.5672, 0.7159], ["O", "4e", 0.0116, 0.6507, 0.8774], ["O", "4e", 0.351, 0.5345, 0.5242], ["N", "4e", 0.054, 0.0836, 0.7744], ["N", "4e", 0.1725, 0.5289, 0.6145], ["N", "4e", 0.2784, 0.0432, 0.5423], ["H", "4e", 0.2164, 0.5488, 0.7531], ["H", "4e", 0.3945, 0.7116, 0.7703], ["H", "4e", 0.4088, 0.0628, 0.3033], ["H", "4e", 0.4865, 0.0759, 0.7891]], "relaxed_in": "r²SCAN+rVV10", "starting_structure": "a measured one from the Crystallography Open Database"}, "values": {"binding_energy_from_the_valence_band_top_eV": 284.92, "binding_energy_from_the_valence_band_top_by_site_eV": {"C1": 284.04, "C2": 284.54, "C3": 286.31, "C4": 284.8}, "counted_from": "the valence band's top"}, "ground_state": {"method": "r²SCAN+rVV10", "program": "dft", "energy_above_hull_meV_per_atom": 421, "magnetic_order": "ferromagnetic", "kind_of_order_is_decided_in_this_method": false}, "notes_on_the_results": {"notes": ["The same calculation in plain r²SCAN gives a mean of 286.11 eV. Part of that difference is the core's own, and alike in all of the element's crystals.", "The hole leaves the supercell charged. The DFT code adds 0.58 eV for its periodic images, with the electrons' permittivity of 2.7 to 4.6 that it gives in PBEsol+U.", "The remaining notes are on the crystal's structure and ground state.", "Its volume ends 6% smaller than in the measured structure from which it began. The calculation leaves out thermal and zero-point expansion.", "The magnetic order is undecided, since the lowest states are too close to rank with confidence.", "The gap depends on the order: in r²SCAN+rVV10 and on the same k-points, another state, with opposed spins and no net moment, has a gap that is 0.10 eV wider."]}, "run_times": {"this_property": ["HSE06 single point (54 atoms, 18 k-points, spin-polarised): 81 s on 16 vCPUs (AMD EPYC).", "PBEsol+U DFPT permittivity and Born charges with their ground state (54 atoms, 72 k-points, further k-points of its own for the field's response, spin-polarised): 3.9 min on 16 vCPUs (AMD EPYC).", "pydefect, image-charge correction: 2 s on 4 vCPUs (AMD EPYC).", "HSE06 ΔSCF core-level binding energy from a ground state and a core-hole run, 4 runs (108 atoms, 9 k-points, spin-polarised): 66 to 98 min each on 32 vCPUs (Intel Xeon), summing to 5.7 h.", "r²SCAN+rVV10 single point (54 atoms, 18 k-points, spin-polarised): 10 s on 16 vCPUs (AMD EPYC).", "r²SCAN single point (54 atoms, 18 k-points, spin-polarised): 14 s on 16 vCPUs (AMD EPYC).", "r²SCAN ΔSCF core-level binding energy from a ground state and a core-hole run, 4 runs (108 atoms, 9 k-points, spin-polarised): 2.2 to 5.0 min each on 16 vCPUs, summing to 14 min.", "Together these used 188 vCPU-hours."]}}